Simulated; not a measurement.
{"formula": "Sr2La2Mn4O11", "space_group": "I4/mmm", "property": "Bader charges", "method": {"name": "r²SCAN+U (U = 1.7 eV on Mn), with Bader's analysis of the density", "program": "our DFT code", "known_error": "In our tests on over 100 crystals, our DFT code's and VASP's mean charges of an element differed by 0.01 e in the median, and by about 0.3 e at most, in perchlorates, where our DFT code's match a calculation with all the electrons."}, "notes": ["Sites are numbered by element in the order of the structure's list, and are given only where an element's atoms differ by 0.05 e or more.", "A Bader charge is not an oxidation state: in a salt it's usually smaller, and in an alloy it also counts how the atoms share the space.", "Our own script averages the atoms' charges, and gives any maximum of the density on a bond between two like atoms of a non-metal or metalloid to those atoms.", "Electrons between the atoms, as in an electride, count as an atom's unless the density has a maximum there.", "The remaining notes are on the crystal's structure and ground state.", "r²SCAN+U can choose the wrong magnetic order, or give one to a crystal that really has none."], "caution": "The crystal's structure or ground state is in some doubt; see the notes after the results.", "values": {"mean_charges_e": {"Sr": 1.61, "La": 2.17, "Mn": 1.75, "O": -1.32}, "charges_of_unlike_sites_e": {"Mn1": 1.86, "Mn2": 1.65}, "mean_basin_volumes_Å3": {"Sr": 16.1, "La": 17.9, "Mn": 8.4, "O": 12.2}}, "structure": {"cell": {"a": 5.562, "c": 15.217}, "sites": [["Sr", "4c", 0, 0.5, 0], ["La", "4d", 0, 0.5, 0.25], ["Mn", "4e", 0, 0, 0.1204], ["Mn", "4e", 0, 0, 0.373], ["O", "2a", 0, 0, 0], ["O", "4e", 0, 0, 0.2421], ["O", "16m", 0.2415, 0.2415, 0.3756]], "relaxed_in": "r²SCAN+U (U = 1.7 eV on Mn)", "starting_structure": "a calculated one from the Alexandria database"}, "ground_state": {"method": "r²SCAN+U", "program": "our DFT code", "energy_above_hull_meV_per_atom": 46, "magnetic_order": "antiferromagnetic"}, "notes_on_the_results": {"notes": ["The remaining notes are on the crystal's structure and ground state.", "The Mn ions lie on a symmetry axis and, by a rough count from the net moment, may have their d level partly filled, and no run started from a Jahn–Teller distortion that alternates from ion to ion. So r²SCAN+U could have missed a gap that needs such a distortion, or an order of the orbitals or charges.", "The crystal comes out as a metal with its U, which suits insulators: a U favours moments, and an order of charges or orbitals that would open a gap can be missed."]}, "run_times": {"this_property": ["Our DFT code, r²SCAN+U single point with Bader charges (38 atoms, 200 k-points, spin-polarised): 1.9 min on 16 vCPUs (Intel Xeon)."]}}